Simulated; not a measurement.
{"series": "Loss of Cl from MCl(OMe)3 as a radical, in the gas", "what_changes": "the central atom, M", "about": "These values are gathered from the members' own records, and the series may have further members that aren't given here. A pair of members is compared in the methods that have both. The methods disagree on it if two put it in opposite orders, each by more than any stated margin, and it's otherwise too close to tell if one is within that margin. Signs are counted likewise. A percentage is null where the mean size is within the margin. Agreement between methods doesn't show that they're right.", "quantities": [{"quantity": "the reaction's enthalpy at 298 K, in kJ/mol", "methods_and_checks": [{"for": ["TiCl(OMe)3", "ZrCl(OMe)3", "HfCl(OMe)3"], "about": "Single points, in Gaussian bases, on PBE0-D3(BJ) structures, with shared vibrational and spin–orbit terms. CCSD(T) is in a triple-zeta basis, with MP2's correction to quadruple zeta. A member may never have been made. The check that follows covers only the members that are marked as within it. On 30 measured transition metals' bond enthalpies (nearly all to F, Cl or methyl, and none of them to Zr or Hf), ωB97M-V is off by a mean of 18 kJ/mol (4.8%), and passes the marks that were set beforehand."}, {"for": ["SiCl(OMe)3"], "about": "Single points, in Gaussian bases, on PBE0-D3(BJ) structures, with shared vibrational and spin–orbit terms. CCSD(T) is in a triple-zeta basis, with MP2's correction to quadruple zeta. A member may never have been made. The check that follows covers only the members that are marked as within it. On 36 measured main-group bond enthalpies (nearly all to H, halogens or alkyls, and none of them to Ga or In), ωB97M-V is off by a mean of 10 kJ/mol (3.1%), and passes the marks that were set beforehand."}], "members": [{"member": "TiCl(OMe)3", "note": "It's within the check.", "ωB97M-V": 406.3, "PBE0-D3(BJ)": 415.8, "r²SCAN-D4": 444.8, "ωB97M(2)": 421.1, "CCSD(T)": 416.9}, {"member": "ZrCl(OMe)3", "ωB97M-V": 504.9, "PBE0-D3(BJ)": 497.5, "r²SCAN-D4": 501.3, "ωB97M(2)": 500.5, "CCSD(T)": 496.4}, {"member": "HfCl(OMe)3", "ωB97M-V": 523.2, "PBE0-D3(BJ)": 512.4, "r²SCAN-D4": 516.1, "ωB97M(2)": 517.6, "CCSD(T)": 517.2}, {"member": "SiCl(OMe)3", "note": "It's within the check.", "ωB97M-V": 513.4, "PBE0-D3(BJ)": 492.6, "r²SCAN-D4": 490.8, "ωB97M(2)": 505.1, "CCSD(T)": 500.7}], "agreement": {"margin": 4.0, "all methods": {"on_each_member's_sign": {"agree": 4, "disagree": 0}, "on_each_pair's_order": {"agree": 5, "disagree": 1}}, "PBE0-D3(BJ) against ωB97M-V": {"on_each_member's_sign": {"agree": 4, "disagree": 0}, "on_each_pair's_order": {"agree": 5, "disagree": 1}, "mean_difference": -7.38, "mean_absolute_difference_as_percent_of_the_mean_size": 2.5, "mean_absolute_difference_in_changes_between_members_as_percent_of_their_mean_size": 26.3}, "r²SCAN-D4 against ωB97M-V": {"on_each_member's_sign": {"agree": 4, "disagree": 0}, "on_each_pair's_order": {"agree": 5, "disagree": 1}, "mean_difference": 1.3, "mean_absolute_difference_as_percent_of_the_mean_size": 3.7, "mean_absolute_difference_in_changes_between_members_as_percent_of_their_mean_size": 52.0}, "ωB97M(2) against ωB97M-V": {"on_each_member's_sign": {"agree": 4, "disagree": 0}, "on_each_pair's_order": {"agree": 6, "disagree": 0}, "mean_difference": -0.875, "mean_absolute_difference_as_percent_of_the_mean_size": 1.7, "mean_absolute_difference_in_changes_between_members_as_percent_of_their_mean_size": 19.6}, "CCSD(T) against ωB97M-V": {"on_each_member's_sign": {"agree": 4, "disagree": 0}, "on_each_pair's_order": {"agree": 6, "disagree": 0}, "mean_difference": -4.15, "mean_absolute_difference_as_percent_of_the_mean_size": 1.9, "mean_absolute_difference_in_changes_between_members_as_percent_of_their_mean_size": 20.2}}}, {"quantity": "the length of the bond that breaks, in Å", "methods_and_checks": ["Relaxed in PBE0-D3(BJ), in the DFT code. On 33 measured gas-phase bond lengths, PBE0-D3(BJ) is off by a mean of 0.009 Å (0.5%), and passes the marks that were set beforehand."], "members": [{"member": "TiCl(OMe)3", "PBE0-D3(BJ)": 2.241}, {"member": "ZrCl(OMe)3", "PBE0-D3(BJ)": 2.393}, {"member": "HfCl(OMe)3", "PBE0-D3(BJ)": 2.37}, {"member": "SiCl(OMe)3", "PBE0-D3(BJ)": 2.063}]}]}